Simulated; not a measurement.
{"formula": "KTl5Br6", "space_group": "C2/m", "property": "electric field gradients and quadrupole couplings", "method": {"name": "r²SCAN+rVV10", "program": "dft", "known_error": "In our tests on 74 crystals, 83 quadrupole couplings of various elements lay typically 10% from the measured ones, and within 25% four times in five, though small ones can be far off."}, "notes": ["The gradients are for atoms at rest. Vzz is the tensor's principal value of largest size. A coupling is the size of eQVzz/h, for the isotope's tabulated quadrupole moment Q (Stone, IAEA, INDC(NDS)-0833, 2021). A site's number counts its element's sites in the structure's order.", "Spin–orbit coupling is left out, which can move the gradients at and beside Tl. In our tests it moved some heavy elements' by next to nothing, and Bi's in Bi₂Se₃ by over half.", "We haven't compared a gradient at Tl1, Tl2 and Tl3 with measurement, so the known error doesn't cover it.", "The remaining notes are on the crystal's structure and ground state.", "Without spin–orbit coupling, the gap in r²SCAN+rVV10 of a halide of Tl or Pb is typically about 10% too narrow.", "With spin–orbit coupling a gap in r²SCAN+rVV10 is usually too narrow, so it needn't be nearer the real one than the gap without."], "structure": {"cell": {"a": 8.08, "b": 13.973, "c": 8.071, "beta": 109.43}, "sites": [["K", "2a", 0, 0, 0], ["Tl", "2d", 0, 0.5, 0.5], ["Tl", "4g", 0, 0.3341, 0], ["Tl", "4h", 0, 0.1684, 0.5], ["Br", "4i", 0.2439, 0, 0.7493], ["Br", "8j", 0.2455, 0.1642, 0.2455]], "relaxed_in": "r²SCAN+rVV10", "starting_structure": "a calculated one from the Alexandria database"}, "values": {"sites": {"K": {"Vzz_1e21_V_per_m2": 0.13, "asymmetry": 0.02, "isotope": "39K", "quadrupole_coupling_size_MHz": 0.189, "highest_NQR_line_MHz": 0.095}, "Tl1": {"Vzz_1e21_V_per_m2": 2.04, "asymmetry": 0.64}, "Tl2": {"Vzz_1e21_V_per_m2": -0.57, "asymmetry": 0.77}, "Tl3": {"Vzz_1e21_V_per_m2": -1.07, "asymmetry": 0.32}, "Br1": {"Vzz_1e21_V_per_m2": -2.81, "asymmetry": 0.04, "Vzz_axis": "along its bonds to K and Tl", "isotope": "79Br", "quadrupole_coupling_size_MHz": 21.0, "highest_NQR_line_MHz": 10.5}, "Br2": {"Vzz_1e21_V_per_m2": -3.0, "asymmetry": 0.07, "Vzz_axis": "along its bonds to K and Tl", "isotope": "79Br", "quadrupole_coupling_size_MHz": 22.4, "highest_NQR_line_MHz": 11.2}}}, "ground_state": {"method": "r²SCAN+rVV10", "program": "dft", "energy_above_hull_meV_per_atom": 28, "magnetic_order": "none"}, "notes_on_the_results": {"notes": ["By Löwdin's projections, Br1's p orbital along the axis of Vzz holds 1.85 electrons, and the two across it 1.79 each on average; Br2's p orbital along the axis of Vzz holds 1.85 electrons, and the two across it 1.79 each on average. These counts move charge from anions to cations, so they compare only between sites with like neighbours, and to about 0.03 electron. In our tests an imbalance of under 0.2 electron followed the gradient poorly."]}, "run_times": {"this_property": ["r²SCAN+rVV10 single point with electric field gradients (12 atoms, 96 k-points): 7 s on 16 vCPUs (AMD EPYC).", "r²SCAN+rVV10 single point (12 atoms, 96 k-points): 8 s on 16 vCPUs (AMD EPYC).", "Together these used 4.0 vCPU-minutes."]}}